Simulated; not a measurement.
{"formula": "Ge7Si9", "space_group": "Pm", "property": "self-trapping of a carrier as a small polaron", "of": {"carrier": "hole"}, "method": {"name": "r²SCAN supercell at one k-point, searched from several distortions in PBEsol, with the carrier's self-interaction avoided by taking its energy from an orbital of the distorted, neutral cell and its forces from a run with a twentieth of it", "program": "VASP 6.6.1, with our DFT code for the permittivities", "known_error": "In 34 cases in oxides and halides, of which only three were free holes, it agreed with measurement on whether a carrier traps itself."}, "notes": ["The supercell has 96 atoms, and its images lie 11.1 Å apart. In that cell, at one mean-value k-point, away from Γ, VASP relaxed three starting distortions with PBEsol, in which none bound the hole, and then the likeliest of them with r²SCAN. In r²SCAN, at that k-point, the undistorted cell's highest filled orbital is 59% on Ge and 41% on Si, counting only what lies within spheres about the atoms.", "A starting distortion around a single atom was calculated for Ge, and for no other element.", "Only a few of the crystal's bonds and sites were distorted, so a trap elsewhere isn't ruled out."], "structure": {"cell": {"a": 11.069, "b": 3.915, "c": 15.656, "beta": 90}, "sites": [["Ge", "1a", 0, 0, 0], ["Ge", "1a", 0.0033, 0, 0.4967], ["Ge", "1a", 0.0076, 0, 0.2487], ["Ge", "1a", 0.1261, 0, 0.6267], ["Ge", "1a", 0.1308, 0, 0.8733], ["Ge", "1a", 0.4998, 0, 0.4986], ["Ge", "1a", 0.6266, 0, 0.6267], ["Ge", "1a", 0.6306, 0, 0.3724], ["Ge", "1b", 0.253, 0.5, 0.1226], ["Ge", "1b", 0.2568, 0.5, 0.6262], ["Ge", "1b", 0.3813, 0.5, 0.2502], ["Ge", "1b", 0.3837, 0.5, 0.9964], ["Ge", "1b", 0.7574, 0.5, 0.625], ["Ge", "1b", 0.8768, 0.5, 0.2483], ["Si", "1a", 0.1286, 0, 0.1228], ["Si", "1a", 0.1329, 0, 0.3737], ["Si", "1a", 0.5038, 0, 0.7532], ["Si", "1a", 0.5066, 0, 0.2467], ["Si", "1a", 0.5094, 0, 0.9981], ["Si", "1a", 0.6292, 0, 0.123], ["Si", "1a", 0.6314, 0, 0.8745], ["Si", "1a", 1.0005, 0, 0.7511], ["Si", "1b", 0.2536, 0.5, 0.3751], ["Si", "1b", 0.2565, 0.5, 0.8725], ["Si", "1b", 0.3753, 0.5, 0.4983], ["Si", "1b", 0.3824, 0.5, 0.7516], ["Si", "1b", 0.751, 0.5, 0.1225], ["Si", "1b", 0.7534, 0.5, 0.874], ["Si", "1b", 0.7551, 0.5, 0.3749], ["Si", "1b", 0.8739, 0.5, 0.9989], ["Si", "1b", 0.8781, 0.5, 0.4972], ["Si", "1b", 0.8799, 0.5, 0.7521]], "relaxed_in": "r²SCAN", "starting_structure": "a calculated one from the Open Quantum Materials Database"}, "values": {"trapping_energy_eV": 0.0}, "ground_state": {"method": "r²SCAN", "program": "our DFT code", "energy_above_hull_meV_per_atom": 9, "magnetic_order": "none"}, "notes_on_the_results": {"notes": ["No self-trapped hole was found. From the likeliest starting structure it spread too far to count as localised in both functionals, even when the forces that it exerts on the atoms were artificially increased. So the trapping energy is given as 0. A large polaron, wider than the cell, isn't ruled out.", "The remaining notes are on the crystal's structure and ground state.", "At its size, the gap in r²SCAN is typically 20 to 40% too narrow, by our tests, and can be under half the real one."]}, "run_times": {"this_property": ["Our DFT code, r²SCAN single point (32 atoms, 12 k-points): 28 s on 4 vCPUs (Intel Xeon).", "Our DFT code, r²SCAN DFPT Γ-point phonons, permittivity and Born charges with their ground state (32 atoms, 36 k-points, 144-point k-mesh for the field's response in a reduced basis): 2.4 h on 16 vCPUs (Intel Xeon).", "Our DFT code, r²SCAN DFPT permittivity and Born charges with their ground state (32 atoms, 162 k-points, 384-point k-mesh for the density and further k-points of its own for the field's response): 10 min on 32 vCPUs (Intel Xeon)."]}}